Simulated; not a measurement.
{"kind": "the pinning of a ferroelectric domain wall by a point defect", "material": "PbTiO₃", "phase": "the tetragonal perovskite (P4mm), whose non-polar parent is cubic", "condition": "a bulk crystal with a and b held at SrTiO₃'s measured lattice constant (doi:10.1007/s002690000103) and c relaxed, as in an epitaxial film", "wall": "180° wall on (100)", "defect": "Mn in place of Ti, neutral", "site": "at (0.5, 0.5, 0.5) of the non-polar parent's cell", "method": "Plane-wave PAW DFT at 0 K, with no applied field and no zero-point energy, in our DFT code, whose builds are named with the runs below. The main method is r²SCAN+rVV10, on whose forces the structures were relaxed. The periodic cell has 180 sites and two walls, and is 35 Å long. Its vectors are held at the clean cell's, midway through a step. The defect repeats every 7.8 Å along the wall, one to 65 Å², and every energy is for that area. One wall was put at 4 places, 3.9 Å apart. At each, the defect began on its own site, wherever the switching had carried that, and its diffusion wasn't searched. Deep in a domain the defect lies 9.8 Å or more from either wall. Each time DFT relaxed it, the learned potential PET-MAD then relaxed 11 shaken copies, and DFT tried the lowest other forms that it found, and those from the wall's other places, if any. A wall's stated distance leaves out any slide or lean of under a fifth of a step. At its lowest place, the host's moves and any empty site count from a clean cell whose wall lies only about there, which can shift them by 0.1 Å or more. A climbing elastic band joins each place to the next. It began on the clean wall's path, and on another too where PET-MAD found a lower one from other orders of the moving rows. The wall was held flat, so that all the rows of atoms in one plane reverse together, and PET-MAD proposed the band's steps. A wall that moves row by row meets lower barriers. The values in r²SCAN, PBEsol, LDA and HSE06 are single points on the main method's structures, which tend to agree better than separate relaxations would. In one test such points' barriers in the LDA and HSE06 changed by 15 mJ/m² with the cell's length, or about a fifth of a typical 180° wall's. Our DFT code's energies are on a shifted 3×3×1 k-mesh, where the relaxations and the images of the bands had 2×2×1, at a cutoff of 540 eV (510 in HSE06). Its search for lower electronic states was on for each of those points, and the defect's were spin-polarised.", "numerical_checks": "For 55 cases in AlN, GaN and ZnO, a cell of 1.5 or 2 times the area, with longer columns, changed 54 bindings by 0.012 eV on average (7% of their mean size, and 0.15 eV at most, though some under 0.04 eV rose by half or more), and one by 0.22 eV, or 46% (GaN's N vacancy with a charge of +3, which took another form in the wider cell). But the barrier through the defect, less the clean wall's, fell in 46 of the 47 that have one, on average by about 100% of its mean size, and in nine enough to change its sign. For three defects in PbTiO₃, at 2.25 times the area, those two changes were 27% and 87%. For six at HfO₂'s Pbca wall, at twice the area, they were 7% and 104%, and for a charged vacancy the second changed sign. At another of HfO₂'s (010) walls three bindings fell by 8 to 38%, most for a charged vacancy that had held the wall partway through a step. So barriers, and such bindings, hold only for the cell that is named. Other walls of fluorites, and the niobates, hadn't been compared so. In 16 cases VASP's bindings on the same structures differed by 4% on average. Three times as many shaken copies changed none of 15 defects in AlN, HfO₂ and PbTiO₃ by over 1 meV, but shakes can miss a lower form altogether. Only fluorites can have had such starts, and the method says if they did. ", "series": ["The 180° wall on (100), in PbTiO₃, a bulk crystal with a and b held at SrTiO₃'s measured lattice constant (doi:10.1007/s002690000103) and c relaxed, as in an epitaxial film, with a defect at (0.5, 0.5, 0.5) of the non-polar parent's cell, in a supercell of 180 sites, changing the defect"], "lab_check": "No measured barrier or binding energy was found, nor any directly measured wall energy, so those are unchecked. The check on walls' widths was missed. In the main method PbTiO₃'s 90° wall has a width 2ξ of 3.5 Å, against 10 to 15 Å imaged at room temperature (65 to 77% less), and its energy of 70 mJ/m² is 40% above an estimate from those images (both as quoted in arXiv:cond-mat/0109257). Its 180° wall on SrTiO₃'s lattice goes from −90% to +90% in 1.4 cells, against 2 to 3 (arXiv:2209.01912). BaTiO₃'s 90° wall couldn't be compared, since its unstrained tetragonal phase is unstable at 0 K. PbTiO₃'s c/a is 1.086 in the main method and 1.167 in plain r²SCAN, against 1.064 at room temperature (2 and 10% more; doi:10.1107/S2052520616005114). Fe paired with an oxygen vacancy pins walls more than Nb does, as the hardening of PZT suggests (PMC5458888).", "frame": "The wall lies in the xy plane, with the domain A above it and B below, and a step moves it upwards, so that B grows. From the non-polar parent, A's cations are shifted against its anions towards +x, and B's towards −x, and at a 90° wall both towards +z as well. A row is a line of atoms along x.", "meanings": "The binding energy is how far the lowest of the wall's places lies below the defect deep in the domain that it prefers. It's about zero or negative for a defect that repels the wall. The highest climb is the largest rise from any place to a later one as the wall passes, where steps beyond those calculated are taken to have the clean barrier.", "binding_energy_eV": {"r²SCAN+rVV10": 0.097, "r²SCAN": 0.097, "PBEsol": 0.098, "LDA": 0.104, "HSE06": 0.111}, "energy_deep_in_B_less_that_deep_in_A_eV": {"r²SCAN+rVV10": 0.001, "r²SCAN": 0.001, "PBEsol": 0.001, "LDA": 0.001, "HSE06": 0.001}, "clean_wall's_barrier_eV": {"r²SCAN+rVV10": 0.335, "r²SCAN": 0.348, "PBEsol": 0.336, "LDA": 0.379, "HSE06": 0.417}, "barrier_of_the_step_through_the_defect_upwards_and_downwards_eV": {"r²SCAN+rVV10": [0.371, 0.371], "r²SCAN": [0.385, 0.386], "PBEsol": [0.378, 0.379], "LDA": [0.43, 0.431], "HSE06": [0.478, 0.479]}, "highest_climb_to_pass_the_defect_upwards_and_downwards_eV": {"r²SCAN+rVV10": [0.432, 0.431], "r²SCAN": [0.446, 0.445], "PBEsol": [0.434, 0.434], "LDA": [0.484, 0.483], "HSE06": [0.529, 0.528]}, "agreement": "The methods agree on the sign of the defect's binding energy to the wall, and span 13% of the largest value. The methods agree on the sign of the barrier of the step through the defect, as the mean of its two directions, less the clean wall's, and span 39% of the largest value. The methods agree on the sign of the highest climb to pass the defect, in the harder direction, less the clean wall's barrier, and span 13% of the largest value.", "as_the_wall_passes": {"states": ["defect deep in A", "wall 5.9 Å below the defect", "top of band 1", "wall 2.0 Å below the defect", "top of band 2", "wall 2.0 Å above the defect", "top of band 3", "wall 5.9 Å above the defect", "defect deep in B"], "energies_eV": {"r²SCAN+rVV10": [0.0, -0.007, 0.283, -0.097, 0.275, -0.097, 0.283, -0.007, 0.001], "r²SCAN": [0.0, -0.007, 0.297, -0.097, 0.289, -0.097, 0.297, -0.006, 0.001], "PBEsol": [0.0, -0.007, 0.278, -0.097, 0.281, -0.098, 0.279, -0.006, 0.001], "LDA": [0.0, -0.006, 0.314, -0.104, 0.326, -0.104, 0.316, -0.005, 0.001], "HSE06": [0.0, -0.007, 0.366, -0.11, 0.368, -0.111, 0.366, -0.007, 0.001]}}, "in_r²SCAN+rVV10": {"clean_wall_energy_mJ_per_m2": 177, "single_domain": {"lattice_Å": {"a": 3.905, "c": 4.133}, "tensile_stress_GPa": {"a": 1.4, "c": 0.0}, "change_of_polarisation_as_the_wall_passes_by_Berry_phases_µC_per_cm2": 180.6}, "deep_in_A": {"Mn in place of Ti": {"distances_to_the_nearest_counter_ions_Å": [1.78, 1.92, 1.92, 1.93, 1.93, 2.16], "Bader_charge": 1.98, "moment_µB": 2.63}, "furthest_move_of_a_host_atom": "O, by 0.12 Å"}, "deep_in_B": {"Mn in place of Ti": {"distances_to_the_nearest_counter_ions_Å": [1.77, 1.92, 1.92, 1.93, 1.93, 2.15], "Bader_charge": 1.98, "moment_µB": 2.63}, "furthest_move_of_a_host_atom": "O, by 0.13 Å"}, "at_the_lowest_of_the_wall's_places": {"Mn in place of Ti": {"distances_to_the_nearest_counter_ions_Å": [1.82, 1.89, 1.91, 1.91, 1.95, 2.09], "Bader_charge": 1.99, "moment_µB": 2.65}, "furthest_move_of_a_host_atom": "Pb, by 0.31 Å"}}, "from_the_last_filled_level_to_the_first_empty_one_on_the_k-mesh_deep_in_A_deep_in_B_and_at_the_lowest_place_eV": {"r²SCAN+rVV10": [2.07, 2.08, 2.01], "HSE06": [2.73, 2.73, 2.65], "with_the_walls_and_no_defect": {"r²SCAN+rVV10": 2.45, "HSE06": 3.34}}, "structure_in_r²SCAN+rVV10": {"about": "The atoms within 3.9 Å of the defect at the lowest of the wall's places, in Å from it.", "atoms": ["Mn 0.000 0.000 0.000", "O 1.822 -0.032 -0.004", "O -0.076 1.891 0.009", "O 0.049 -0.020 -1.909", "O -0.170 -0.027 1.905", "O -0.080 -1.950 -0.004", "O -2.093 -0.014 -0.024", "Pb 1.927 -1.794 -1.840", "Pb 1.855 1.925 -1.839", "Pb -1.737 1.970 1.935", "Pb -1.753 -1.963 1.963", "Pb 2.355 -1.899 1.895", "Pb 2.352 1.914 1.885", "Pb -2.225 -1.932 -2.066", "Pb -2.166 2.071 -2.021", "Ti 0.121 -3.868 -0.009", "Ti -0.171 0.010 -3.870", "Ti 0.151 -0.010 3.878", "Ti -3.900 0.022 -0.015"]}, "run_times": ["r²SCAN+rVV10 relaxation of the unit cell in our DFT code, with starts or steps proposed by the learned potential PET-MAD, and its Berry phases, 2 runs (5 atoms): 31 to 37 s each on 8 vCPUs (AMD EPYC).", "r²SCAN+rVV10 relaxations and elastic bands of a clean wall in our DFT code, with starts or steps proposed by the learned potential PET-MAD (45 atoms): 1,074 s on 8 vCPUs (AMD EPYC).", "r²SCAN+rVV10 single points in our DFT code, with a search for lower electronic states (45 atoms): 263 s on 8 vCPUs (AMD EPYC).", "r²SCAN+rVV10 relaxations and elastic bands of the clean wall in the defect's cell, in our DFT code, with starts or steps proposed by the learned potential PET-MAD (180 atoms): 1,722 s on 60 vCPUs (Intel Xeon).", "r²SCAN+rVV10 relaxations of the defect with the wall at one place, in our DFT code, with starts or steps proposed by the learned potential PET-MAD, 6 runs (180 atoms): 412 to 1,253 s each on 32 vCPUs (AMD EPYC).", "r²SCAN+rVV10 relaxations in our DFT code, where the defect's forms at the wall's places differed, from each other's: 14 s on 32 vCPUs (AMD EPYC).", "r²SCAN+rVV10 elastic bands of one step of the wall, in our DFT code, with starts or steps proposed by the learned potential PET-MAD, 3 runs (180 atoms): 2,831 to 7,676 s each on 32 vCPUs (AMD EPYC).", "r²SCAN+rVV10 single points in our DFT code, with a search for lower electronic states, 2 runs (180 atoms): 710 to 1,960 s each on 32 vCPUs (AMD EPYC).", "r²SCAN single points in our DFT code, with a search for lower electronic states, 2 runs (180 atoms): 1,434 to 1,610 s each on 32 vCPUs (AMD EPYC, Intel Xeon).", "PBEsol single points in our DFT code, with a search for lower electronic states, 2 runs (180 atoms): 201 to 1,501 s each on 32 vCPUs (AMD EPYC).", "LDA single points in our DFT code, with a search for lower electronic states, 2 runs (180 atoms): 317 to 1,488 s each on 32 vCPUs (AMD EPYC).", "HSE06 single points in our DFT code, with a search for lower electronic states, 2 runs (180 atoms): 248 to 951 s each on one H100."]}